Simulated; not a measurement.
{"formula": "SmMn(SeO3)2Cl", "space_group": "P-1", "property": "relaxed structure and formation energy", "method": {"name": "r²SCAN+U (U = 1.7 eV on Mn)", "program": "our DFT code", "known_error": "On oxides and halides with a U in our tests, it missed measured formation enthalpies by 0.03 eV per atom and volumes by 1% on average. Its competing phases and elements may have used one too. Put on one zero, their energies agreed within 0.13 meV per atom in nine of ten, but about one magnetic run in fifty ended in another state."}, "notes": ["A learned potential took the relaxation's first steps, and DFT finished it. No distortion of lower symmetry was looked for, except any that an order of spins or orbitals brings, so the crystal may be unstable against one.", "The hull is built from a list of measured and predicted phases of these elements, in the same method. Most of those were relaxed by a learned potential and then loosely by DFT, which in a few left the potential's cell as it was.", "The energies of the metals with a U, and of O₂, F₂ and Cl₂, each have a shift that is fitted to measured formation enthalpies.", "A label such as Se1 counts that element's sites, in the structure's order.", "Our list of phases has no other structure of this formula, so none was compared.", "Sm is calculated as trivalent, with its 4f electrons held in the core, so their moment and levels are left out. Its PAW file is pslibrary's, regenerated with an added f projector that was set by agreement with VASP.", "Holding 4f in the core leaves false steps in formation energy from one lanthanide to the next. In our tests against measurement, and relative to La₂O₃, the sesquioxides in plain r²SCAN are bound too weakly by 0.4 eV for each Pr, 0.25 for Nd and 0.1 for Sm, and too strongly by up to 0.1 for Tb to Er and 0.2 for Tm. Gd's and Lu's, with 4f in the valence, are 0.15 and 0.2 too weak on that scale. The steps are smaller in alloys. The energy above the hull mostly cancels these steps. A frozen 4f shell overstates the lanthanides' contraction. In our r²SCAN tests against measured cells, insulators' volumes were typically 2% too large with Pr or Nd and 1 to 2% too small with Dy to Tm, against 0.5% too large with Y, La or Lu. Sm's empty 4f level may really lie below the conduction band, and narrow the gap.", "In our tests on oxides of divalent Mn or Ni, the gap in r²SCAN with a U was mostly too narrow, by up to 1.8 eV.", "r²SCAN+U can choose the wrong magnetic order, or give one to a crystal that really has none."], "caution": "Some of these results are doubtful; see the notes after them.", "structure": {"cell": {"a": 7.019, "b": 7.245, "c": 8.055, "alpha": 86.63, "beta": 71.8, "gamma": 64.28}, "sites": [["Sm", "2i", 0.1812, 0.1693, 0.4682], ["Mn", "2i", 0.1962, 0.0962, 0.9793], ["Se", "2i", 0.1796, 0.5249, 0.1827], ["Se", "2i", 0.2967, 0.7389, 0.6825], ["Cl", "2i", 0.4355, 0.851, 0.169], ["O", "2i", 0.0825, 0.2762, 0.7772], ["O", "2i", 0.0916, 0.8938, 0.5997], ["O", "2i", 0.125, 0.3156, 0.1863], ["O", "2i", 0.1727, 0.8292, 0.8987], ["O", "2i", 0.1834, 0.5234, 0.3933], ["O", "2i", 0.4469, 0.8773, 0.6136]], "relaxed_in": "r²SCAN+U (U = 1.7 eV on Mn)", "before_relaxation": {"source": "a measured one from the Crystallography Open Database", "space_group": "P-1", "cell": {"a": 7.008, "b": 7.241, "c": 8.034, "alpha": 86.9, "beta": 71.57, "gamma": 64.33}, "sites": [["Sm", "2i", 0.1809, 0.1695, 0.4663], ["Mn", "2i", 0.2004, 0.0947, 0.9744], ["Se", "2i", 0.1794, 0.5238, 0.1801], ["Se", "2i", 0.2986, 0.7377, 0.6811], ["Cl", "2i", 0.433, 0.8486, 0.1688], ["O", "2i", 0.0831, 0.2763, 0.7775], ["O", "2i", 0.0955, 0.8925, 0.599], ["O", "2i", 0.1243, 0.3145, 0.182], ["O", "2i", 0.1737, 0.827, 0.9], ["O", "2i", 0.1867, 0.5201, 0.3898], ["O", "2i", 0.4461, 0.8789, 0.6145]]}}, "values": {"formation_energy_eV_per_atom": -1.92, "energy_above_hull_meV_per_atom": 0, "band_gap_eV": 3.77, "gap_is_direct": false, "least_direct_gap_eV": 3.84, "density_g_per_cm3": 4.71, "volume_Å3_per_atom": 15.87, "magnetic_order_without_4f_moments": "ferromagnetic", "kind_of_order_is_decided_in_this_method": false, "net_moment_without_4f_moments_μB_per_formula_unit": 5.0, "dimensions_of_bonding": 3, "is_polar": false, "nearest_neighbours_Å": {"Se–O": 1.7, "Mn–O": 2.16, "Sm–O": 2.36, "Mn–Cl": 2.65}, "neighbours": {"Sm": "8 O at 2.36 to 2.64 Å and 1 Cl at 2.95 Å", "Mn": "4 O (3 at 2.16 and 1 at 2.28 Å) and 2 Cl at 2.65 and 2.67 Å", "Se1 and Se2": "3 O at 1.70 to 1.72 Å [SeO₃ trigonal pyramid]", "Cl": "2 Mn at 2.65 and 2.67 Å (97° apart) and 1 Sm at 2.95 Å", "O1 and O3": "1 Se at 1.71 to 1.72 Å, 1 Mn at 2.16 Å (Se–O–Mn 123 to 132°) and 1 Sm at 2.44 to 2.52 Å", "O2 and O5": "1 Se at 1.70 to 1.71 Å and 2 Sm at 2.37 to 2.61 Å", "O4": "1 Se at 1.71 Å and 2 Mn at 2.16 and 2.28 Å", "O6": "1 Se at 1.71 Å and 2 Sm at 2.36 and 2.64 Å"}, "shortest_distances_of_other_pairs_Å": {"Sm–Se": 3.26, "Mn–Mn": 3.51, "Sm–Mn": 3.97}, "lowest_mixture_of_other_formulas": [{"formula": "Sm2(SeO3)3", "space_group": "P-1", "share_of_atoms": 0.636, "formation_energy_eV_per_atom": -2.12, "structure_is_from": "the Materials Project"}, {"formula": "MnSeO3", "space_group": "P2_1/c", "share_of_atoms": 0.227, "formation_energy_eV_per_atom": -1.451, "structure_is_from": "the Materials Project"}, {"formula": "MnCl2", "space_group": "R-3m", "share_of_atoms": 0.136, "formation_energy_eV_per_atom": -1.637, "structure_is_from": "the Materials Project"}], "energy_above_that_mixture_meV_per_atom": -18}, "measured": ["Measured at an unlisted temperature: a = 7.008 Å, b = 7.241 Å, c = 8.034 Å, α = 86.90°, β = 71.57° and γ = 64.33° (Zeitschrift für anorganische und allgemeine Chemie 629, 556, 2003; COD 1536562). The relaxed volume is 0.6% larger. In the measured cell, the relaxed fractional coordinates put every atom within 0.04 Å of its measured place.", "Measured: volume 15.77 Å³/atom (diffraction)."], "notes_on_the_results": {"notes": ["Another state ties with parallel spins, which are shown by convention.", "Through its 1 Cl and 8 O, Sm shares edges with 3 Sm, 1 Mn and 3 Se, and corners with 2 Mn and 2 Se. Through its 2 Cl and 4 O, Mn shares edges with 1 Sm and 2 Mn, and corners with 2 Sm and 4 Se. Through its 3 O, Se1 shares edges with 2 Sm, and corners with 2 Mn. Through its 3 O, Se2 shares an edge with 1 Sm, and corners with 2 Sm and 2 Mn.", "The formation energy is relative to rhombohedral Sm, Mn's fitted energy, trigonal Se, Cl₂'s fitted energy and O₂'s fitted energy.", "The relaxed crystal is itself among the listed phases, one from the Materials Project, and the Materials Project or the COD lists a sample in its space group.", "The magnetic order is undecided, since the lowest states are too close to rank with confidence.", "The gap depends on the order: in r²SCAN+U and on the same k-points, another state, with opposed spins and no net moment, has a gap that is 0.06 eV wider.", "Occupations of the d shells' natural orbitals, out of 1 for each spin, with U = 1.7 eV on Mn: Mn, majority 1.00 × 2, 0.99 × 3 and minority 0.09, 0.07, 0.03, 0.02 × 2.", "The band gap runs from the top of the valence bands at the zone-boundary point k = (0.5, 0, 0) in the majority spin to the bottom of the conduction bands at a point near k = (0.57, 0.35, 0.08) in the other. The least direct gap within one spin lies at a point near k = (0.53, 0.11, 0.18). Here k is in the reciprocal axes of the conventional cell."]}, "run_times": {"relaxation_and_ground_state": ["The learned potential PET-OMat, first guess at the structure, which DFT may not use (22 atoms): 9 s on 4 vCPUs (Intel Xeon).", "Our DFT code, r²SCAN+U single point, 23 runs (spin-polarised): from 9 s (22 atoms, 36 k-points, light settings) to 51 s (44 atoms, 60 k-points) on 16 vCPUs (AMD EPYC), summing to 8.1 min.", "Our DFT code, r²SCAN+U relaxation (22 atoms, 36 k-points, spin-polarised, 6 steps): 27 s on 16 vCPUs (AMD EPYC).", "Our DFT code, r²SCAN+U single point with band energies, 3 runs (22 atoms, 120 k-points, spin-polarised): from 29 s (bands at 15 k-points) to 64 s (bands at 126 k-points) on 16 vCPUs (AMD EPYC), summing to 2.1 min.", "Together these used 2.8 vCPU-hours."]}}